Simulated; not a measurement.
{"formula": "Ag2PO3F", "space_group": "C2/c", "property": "point defect", "of": {"defect": "Pr on Ag's site", "site": ["Ag", "4e", 0, 0.0336, 0.25]}, "method": {"name": "HSE06 supercell at one k-point, with the atoms held where r²SCAN left them after a search in PBEsol, and corrected for its size, with the 4f electrons of Pr held in the core, as many as Pr³⁺ has", "program": "VASP 6.6.1, with our DFT code for the band gap and the permittivities, and pydefect 0.10.1 for the correction", "known_error": "This sort of defect wasn't checked systematically, but donors' levels deeper than 0.1 eV were 0.3 eV from measured ones on average, and anion vacancies' 0.5 eV; any level at which the 4f shell of Pr gains or loses an electron is missing, and so is any charge that needs one."}, "notes": ["Charges from +2 to 0 were calculated, in a supercell of 112 atoms whose images lie 10.8 Å apart. There, at one mean-value k-point, away from Γ, VASP relaxed twelve defect structures with PBEsol, and then, with r²SCAN, the best at each charge that the defect held. A relaxation stops, often at its first step in the second functional, once it is predicted to gain under 4 meV more in the first or 8 meV in the second, and that gain is counted. One that runs out of steps may have up to 50 meV left. The size correction (after Kumagai and Oba) uses a static permittivity of 7.5 to 9.1 by axis. Of three sites it is on the one that is lowest at a charge of +2, by 0.26 and 0.66 eV in PBEsol. Its other charges were started only there, and on another site its levels may differ.", "The 4f electrons of Pr are held in the core, so any band edge, level or trapping that they would bring is left out.", "Only the nearest neighbours are listed, so longer bonds may be left out.", "The remaining notes are on the crystal's structure and ground state.", "r²SCAN puts Cu's and Ag's filled d levels too high, so such a compound's gap is typically 0.8 to 1.5 eV too narrow, and can close."], "caution": "Some of these results are doubtful; see the notes after them.", "structure": {"cell": {"a": 9.35, "b": 5.446, "c": 14.825, "beta": 84.83}, "sites": [["Ag", "4a", 0, 0, 0], ["Ag", "4e", 0, 0.0336, 0.25], ["Ag", "8f", 0.1255, 0.4466, 0.6768], ["P", "8f", 0.1947, 0.4506, 0.883], ["O", "8f", 0.0802, 0.2547, 0.8751], ["O", "8f", 0.1539, 0.1491, 0.1146], ["O", "8f", 0.1839, 0.3364, 0.3176], ["F", "8f", 0.1571, 0.4339, 0.4805]], "relaxed_in": "r²SCAN", "starting_structure": "a measured one from the Crystallography Open Database"}, "values": {"host_band_gap_eV": 2.67, "stable_charges": [2, 0], "further_charges_may_be_stable": true, "transition_levels": [{"charges": "+2/0", "above_valence_band_eV": null, "below_conduction_band_eV": null}]}, "ground_state": {"method": "r²SCAN", "program": "our DFT code", "energy_above_hull_meV_per_atom": 4, "magnetic_order": "none"}, "notes_on_the_results": {"notes": ["VASP then ran HSE06 on two of the defect's structures and on the perfect cell, with the atoms held. Those are the states that were stable in r²SCAN or might become so, and the hybrid hasn't tested any other charge. The valence-band top is the perfect cell's highest level, moved by r²SCAN's step from its k-point to the true top, and the gap of 2.7 eV is HSE06's by our DFT code.", "As the Fermi level rises through the gap, the defect's charge goes from +2 to 0. (+2/0) isn't settled: at a charge of 0, a further electron may well be held like the one before it, but this method can't show by how much. It isn't known whether the defect can turn negative.", "Counting from the valence-band top, the study from r²SCAN's energies, in the same gap, has (+2/+1) not settled; (+1/0) not settled. Not all of that study's levels are settled.", "At a charge of +2, it has 8 O at 2.41 to 2.64 Å, where Ag had 6 O at 2.44 to 2.64 Å, and 2 Ag atoms have moved 0.8 Å away from the defect's site. At a charge of +1, with one unpaired electron, it has 8 O at 2.33 to 2.65 Å, where Ag had 6 O at 2.44 to 2.64 Å, and 2 Ag atoms have moved 1.3 Å away from the defect's site.", "At a charge of +1, HSE06 leaves a force of 0.7 eV/Å, net of any in the perfect cell, on an atom, so that state might gain up to some tenths of an eV by relaxing.", "HSE06 often makes so wide a gap too narrow, by a few tenths of an eV or, in the widest, by over 2 eV, so levels may lie further from one edge or both than is given, and one just inside the true gap may be missed."]}, "run_times": {"this_property": ["Our DFT code, r²SCAN single point (28 atoms, 24 k-points): 15 s on 4 vCPUs (AMD EPYC).", "Our DFT code, HSE06 single point with band energies (28 atoms, 42 k-points, bands at 2 k-points): 7.6 min on 16 vCPUs (AMD EPYC).", "Our DFT code, r²SCAN single point with band energies (28 atoms, 54 k-points, bands at 4 k-points): 11 s on 16 vCPUs (AMD EPYC).", "Our DFT code, r²SCAN DFPT Γ-point phonons, permittivity and Born charges with their ground state (28 atoms, 72 k-points, further k-points of its own for the field's response): 6.0 min on 16 vCPUs (AMD EPYC).", "pydefect, finite-size charge corrections, 14 runs: 2 to 9 s each on 4 vCPUs (AMD EPYC), summing to 42 s.", "Its runs, timed or not, include those on the perfect crystal, and the semilocal search for the defect's structures."]}}